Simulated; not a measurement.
{"formula": "C13H20ClGaN2O2", "space_group": "P-1", "property": "electric field gradients and quadrupole couplings", "method": {"name": "r²SCAN+rVV10", "program": "dft", "known_error": "In our tests on 74 crystals, 83 quadrupole couplings of various elements lay typically 10% from the measured ones, and within 25% four times in five, though small ones can be far off."}, "notes": ["The gradients are for atoms at rest. Vzz is the tensor's principal value of largest size. A coupling is the size of eQVzz/h, for the isotope's tabulated quadrupole moment Q (Stone, IAEA, INDC(NDS)-0833, 2021). A site's number counts its element's sites in the structure's order.", "Our tests had no ²H, and no ¹⁴N in a molecule. Where water or a CH₃, NH₃ or NH₄ group turns, a measured coupling is an average, and can be far smaller.", "The remaining notes are on the crystal's structure and ground state.", "In a crystal of molecules, the gap in r²SCAN+rVV10 was typically 35 to 45% narrower than by G₀W₀ in our tests."], "caution": "Some of these results are doubtful; see the notes after them.", "structure": {"cell": {"a": 7.332, "b": 8.527, "c": 12.26, "alpha": 72.42, "beta": 75.76, "gamma": 76.01}, "sites": [["N", "2i", 0.0917, 0.2995, 0.1275], ["N", "2i", 0.145, 0.4287, 0.3018], ["H", "2i", 0.0738, 0.0483, 0.8395], ["H", "2i", 0.1075, 0.2522, 0.588], ["H", "2i", 0.0983, 0.6196, 0.0733], ["H", "2i", 0.1335, 0.9041, 0.3182], ["H", "2i", 0.1965, 1.0029, 0.409], ["H", "2i", 0.2192, 0.9412, 0.0469], ["H", "2i", 0.2354, 0.6603, 0.2243], ["H", "2i", 0.2753, 0.3922, 0.9724], ["H", "2i", 0.2954, 0.1317, 0.9643], ["H", "2i", 0.3432, 0.8183, 0.3812], ["H", "2i", 0.3442, 0.6135, 0.0255], ["H", "2i", 0.3408, 0.3961, 0.5273], ["H", "2i", 0.3726, 0.0261, 0.0969], ["H", "2i", 0.3628, 0.5518, 0.3929], ["H", "2i", 0.391, 0.2949, 0.0924], ["H", "2i", 0.4108, 0.0382, 0.7649], ["H", "2i", 0.4174, 0.4836, 0.216], ["H", "2i", 0.4204, 0.9783, 0.6377], ["H", "2i", 0.4421, 0.154, 0.2599], ["H", "2i", 0.4829, 0.3473, 0.3976], ["Ga", "2i", 0.0784, 0.6152, 0.7433], ["C", "2i", 0.0689, 0.2797, 0.5035], ["C", "2i", 0.0814, 0.1522, 0.1163], ["C", "2i", 0.0846, 0.7824, 0.5017], ["C", "2i", 0.0832, 0.9215, 0.8352], ["C", "2i", 0.1815, 0.3783, 0.4083], ["C", "2i", 0.1944, 0.8828, 0.395], ["C", "2i", 0.2382, 0.5457, 0.0892], ["C", "2i", 0.2513, 0.0565, 0.0524], ["C", "2i", 0.2577, 0.8404, 0.7856], ["C", "2i", 0.2599, 0.3764, 0.066], ["C", "2i", 0.2671, 0.5343, 0.2103], ["C", "2i", 0.3503, 0.4214, 0.4338], ["C", "2i", 0.4218, 0.9312, 0.7313], ["O", "2i", 0.1477, 0.7624, 0.596], ["O", "2i", 0.2882, 0.6876, 0.7801], ["Cl", "2i", 0.2478, 0.3545, 0.7635]], "relaxed_in": "r²SCAN+rVV10", "starting_structure": "a measured one from the Crystallography Open Database"}, "values": {"sites": {"N1": {"Vzz_1e21_V_per_m2": 4.62, "asymmetry": 0.61, "isotope": "14N", "quadrupole_coupling_size_MHz": 2.28, "highest_NQR_line_MHz": 2.06}, "N2": {"Vzz_1e21_V_per_m2": 4.47, "asymmetry": 0.11, "isotope": "14N", "quadrupole_coupling_size_MHz": 2.21, "highest_NQR_line_MHz": 1.72}, "H1": {"Vzz_1e21_V_per_m2": 2.89, "asymmetry": 0.13, "isotope": "2H", "quadrupole_coupling_size_MHz": 0.2, "highest_NQR_line_MHz": 0.157}, "H2": {"Vzz_1e21_V_per_m2": 2.89, "asymmetry": 0.14, "isotope": "2H", "quadrupole_coupling_size_MHz": 0.2, "highest_NQR_line_MHz": 0.157}, "H3": {"Vzz_1e21_V_per_m2": 2.68, "asymmetry": 0.02, "isotope": "2H", "quadrupole_coupling_size_MHz": 0.185, "highest_NQR_line_MHz": 0.14}, "H4": {"Vzz_1e21_V_per_m2": 2.82, "asymmetry": 0.04, "isotope": "2H", "quadrupole_coupling_size_MHz": 0.195, "highest_NQR_line_MHz": 0.148}, "H5": {"Vzz_1e21_V_per_m2": 2.76, "asymmetry": 0.03, "isotope": "2H", "quadrupole_coupling_size_MHz": 0.191, "highest_NQR_line_MHz": 0.145}, "H6": {"Vzz_1e21_V_per_m2": 2.81, "asymmetry": 0.04, "isotope": "2H", "quadrupole_coupling_size_MHz": 0.194, "highest_NQR_line_MHz": 0.148}, "H7": {"Vzz_1e21_V_per_m2": 2.67, "asymmetry": 0.06, "isotope": "2H", "quadrupole_coupling_size_MHz": 0.184, "highest_NQR_line_MHz": 0.141}, "H8": {"Vzz_1e21_V_per_m2": 2.6, "asymmetry": 0.05, "isotope": "2H", "quadrupole_coupling_size_MHz": 0.18, "highest_NQR_line_MHz": 0.137}, "H9": {"Vzz_1e21_V_per_m2": 2.72, "asymmetry": 0.03, "isotope": "2H", "quadrupole_coupling_size_MHz": 0.188, "highest_NQR_line_MHz": 0.142}, "H10": {"Vzz_1e21_V_per_m2": 2.77, "asymmetry": 0.03, "isotope": "2H", "quadrupole_coupling_size_MHz": 0.191, "highest_NQR_line_MHz": 0.145}, "H11": {"Vzz_1e21_V_per_m2": 2.79, "asymmetry": 0.03, "isotope": "2H", "quadrupole_coupling_size_MHz": 0.193, "highest_NQR_line_MHz": 0.146}, "H12": {"Vzz_1e21_V_per_m2": 2.77, "asymmetry": 0.05, "isotope": "2H", "quadrupole_coupling_size_MHz": 0.191, "highest_NQR_line_MHz": 0.145}, "H13": {"Vzz_1e21_V_per_m2": 2.78, "asymmetry": 0.03, "isotope": "2H", "quadrupole_coupling_size_MHz": 0.192, "highest_NQR_line_MHz": 0.146}, "H14": {"Vzz_1e21_V_per_m2": 2.84, "asymmetry": 0.04, "isotope": "2H", "quadrupole_coupling_size_MHz": 0.197, "highest_NQR_line_MHz": 0.15}, "H15": {"Vzz_1e21_V_per_m2": 2.66, "asymmetry": 0.05, "isotope": "2H", "quadrupole_coupling_size_MHz": 0.184, "highest_NQR_line_MHz": 0.14}, "H16": {"Vzz_1e21_V_per_m2": 2.81, "asymmetry": 0.03, "isotope": "2H", "quadrupole_coupling_size_MHz": 0.194, "highest_NQR_line_MHz": 0.147}, "H17": {"Vzz_1e21_V_per_m2": 2.54, "asymmetry": 0.06, "isotope": "2H", "quadrupole_coupling_size_MHz": 0.175, "highest_NQR_line_MHz": 0.134}, "H18": {"Vzz_1e21_V_per_m2": 2.75, "asymmetry": 0.02, "isotope": "2H", "quadrupole_coupling_size_MHz": 0.19, "highest_NQR_line_MHz": 0.143}, "H19": {"Vzz_1e21_V_per_m2": 2.8, "asymmetry": 0.02, "isotope": "2H", "quadrupole_coupling_size_MHz": 0.194, "highest_NQR_line_MHz": 0.146}, "H20": {"Vzz_1e21_V_per_m2": 2.67, "asymmetry": 0.03, "isotope": "2H", "quadrupole_coupling_size_MHz": 0.184, "highest_NQR_line_MHz": 0.14}, "Ga": {"Vzz_1e21_V_per_m2": 5.24, "asymmetry": 0.53, "isotope": "69Ga", "quadrupole_coupling_size_MHz": 21.6, "highest_NQR_line_MHz": 11.3}, "C1": {"Vzz_1e21_V_per_m2": -0.46, "asymmetry": 0.25}, "C2": {"Vzz_1e21_V_per_m2": 3.84, "asymmetry": 0.51}, "C3": {"Vzz_1e21_V_per_m2": -3.72, "asymmetry": 0.95}, "C4": {"Vzz_1e21_V_per_m2": -0.36, "asymmetry": 0.38}, "C5": {"Vzz_1e21_V_per_m2": 4.1, "asymmetry": 0.44}, "C6": {"Vzz_1e21_V_per_m2": 0.63, "asymmetry": 0.67}, "C7": {"Vzz_1e21_V_per_m2": -0.54, "asymmetry": 0.87}, "C8": {"Vzz_1e21_V_per_m2": 0.79, "asymmetry": 0.71}, "C9": {"Vzz_1e21_V_per_m2": 3.97, "asymmetry": 0.78}, "C10": {"Vzz_1e21_V_per_m2": 2.69, "asymmetry": 0.27}, "C11": {"Vzz_1e21_V_per_m2": 2.71, "asymmetry": 0.38}, "C12": {"Vzz_1e21_V_per_m2": 0.99, "asymmetry": 0.58}, "C13": {"Vzz_1e21_V_per_m2": -0.5, "asymmetry": 0.99}, "O1": {"Vzz_1e21_V_per_m2": 11.9, "asymmetry": 0.69, "isotope": "17O", "quadrupole_coupling_size_MHz": 7.39, "highest_NQR_line_MHz": 2.06}, "O2": {"Vzz_1e21_V_per_m2": -12.4, "asymmetry": 0.81, "isotope": "17O", "quadrupole_coupling_size_MHz": 7.71, "highest_NQR_line_MHz": 2.1}, "Cl": {"Vzz_1e21_V_per_m2": 14.3, "asymmetry": 0.18, "Vzz_axis": "towards a neighbouring Ga", "isotope": "35Cl", "quadrupole_coupling_size_MHz": 28.2, "highest_NQR_line_MHz": 14.2}}}, "ground_state": {"method": "r²SCAN+rVV10", "program": "dft", "energy_above_hull_meV_per_atom": 148, "magnetic_order": "none"}, "notes_on_the_results": {"notes": ["By Löwdin's projections, Cl's p orbital along the axis of Vzz holds 1.67 electrons, and the two across it 1.92 each on average. These counts move charge from anions to cations, so they compare only between sites with like neighbours, and to about 0.03 electron. In our tests such counts followed large changes of a gradient, but not always those of about 10%.", "Where the asymmetry is near 1, Vzz's sign and axis say little.", "The remaining notes are on the crystal's structure and ground state.", "Its volume ends 5% smaller than in the measured structure from which it began. The calculation leaves out thermal and zero-point expansion."]}, "run_times": {"this_property": ["r²SCAN+rVV10 single point with electric field gradients (78 atoms, 60 k-points): 27 s on 16 vCPUs (Intel Xeon).", "r²SCAN+rVV10 single point (78 atoms, 60 k-points): 51 s on 16 vCPUs (Intel Xeon).", "Together these used 21 vCPU-minutes."]}}